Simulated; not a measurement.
{"formula": "AlP", "space_group": "P6_3mc", "property": "band gap", "method": {"name": "HSE06, without phonons or spin–orbit coupling, but for the values that name the coupling", "program": "dft", "known_error": "In our tests on 150 semiconductors to which it gave 1 to 4 eV, HSE06 missed the measured gap by 0.3 eV on average, and was up to about 1 eV too narrow in ionic ones."}, "structure": {"cell": {"a": 3.868, "c": 6.35}, "sites": [["Al", "2b", "1/3", "2/3", 0], ["P", "2b", "1/3", "2/3", 0.3748]], "relaxed_in": "r²SCAN", "starting_structure": "a calculated one from the Alexandria database"}, "values": {"band_gap_eV": 2.67, "gap_type": "indirect", "valence_top_at": "Γ", "conduction_bottom_at": "M", "least_direct_gap_eV": 3.22, "least_direct_gap_at": "Γ", "band_gap_with_spin_orbit_eV": 2.65}, "measured": ["Measured on AlP (phase not stated): band gap 2.45 eV (approximate).", "Measured on AlP (F-43m): band gap 2.45 eV (300 K, indirect).", "Measured on AlP (F-43m): band gap 2.5 eV (300 K).", "Measured on AlP (zincblende, F-43m): smallest direct gap 3.63 eV (at zone centre, extrapolated to 0 K).", "Measured on AlP (phase not stated): smallest direct gap 3.62 eV (77 K).", "Measured on AlP (F-43m): smallest direct gap 3.62 eV."], "ground_state": {"method": "r²SCAN", "program": "dft", "energy_above_hull_meV_per_atom": 5, "band_gap_eV": 2.3, "magnetic_order": "none"}, "notes_on_the_results": {"notes": ["The gap with spin–orbit coupling is HSE06's, less the 0.02 eV that the coupling takes from the gap in r²SCAN on this structure.", "The remaining notes are on the crystal's structure and ground state.", "The crystal lies 5 meV per atom above another structure of this formula, a measured one (COD 9008831) in space group F-43m."]}, "run_times": {"this_property": ["HSE06 single point with band energies (4 atoms, 144 k-points, bands at 1 k-point): 5 s on 16 vCPUs (AMD EPYC).", "r²SCAN+SOC single point with band energies (4 atoms, 144 k-points, with a search for the band edges over many further k-points): 8 s on 4 vCPUs (AMD EPYC).", "Together these used 1.9 vCPU-minutes.", "Of these, the runs added for a study of the band edges with spin–orbit coupling (methods run: r²SCAN+SOC) used 32 vCPU-seconds.", "A calculation may also rest on runs that weren't added for it."]}}